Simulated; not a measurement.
{"formula": "MnSbPoO6", "space_group": "Cc", "property": "a calculation that gave no result", "of": {"calculation": "magnetocrystalline anisotropy", "settings": {"functional": "r2SCAN", "self-consistent": false}}, "method": {"name": "magnetocrystalline anisotropy, for the crystal as relaxed in r²SCAN+U (U = 1.7 eV on Mn)", "program": "dft"}, "notes": ["The remaining notes are on the crystal's structure and ground state.", "Nearly all the compounds of Po from which the hull is built are copies of like elements' compounds, so a missing competing phase is likelier than usual.", "Without spin–orbit coupling, the gap in r²SCAN+U of a compound of Pb, Bi or Po can be far wider than the real one, as it is in PbTe and Bi₂Te₃.", "With spin–orbit coupling a gap in r²SCAN+U is usually too narrow, so it needn't be nearer the real one than the gap without.", "r²SCAN+U can choose the wrong magnetic order, or give one to a crystal that really has none.", "With a U, an order of the d orbitals can distort a crystal far more than it really does."], "structure": {"cell": {"a": 5.169, "b": 9.152, "c": 9.561, "beta": 91.11}, "sites": [["Mn", "4a", 0, 0.1642, 0], ["Sb", "4a", 0.0003, 0.1666, 0.5002], ["Po", "4a", 0.483, 0.0038, 0.2502], ["O", "4a", 0.1479, 0.0134, 0.3757], ["O", "4a", 0.1709, 0.3126, 0.8926], ["O", "4a", 0.1756, 0.321, 0.3927], ["O", "4a", 0.311, 0.1671, 0.6237], ["O", "4a", 0.3209, 0.1785, 0.1143], ["O", "4a", 0.3614, 0.4973, 0.6025]], "relaxed_in": "r²SCAN+U (U = 1.7 eV on Mn)", "starting_structure": "a guess, made by putting other elements into another crystal's structure, with its cell estimated from like compounds, by learned potentials and a fit to DFT's volumes"}, "ground_state": {"method": "r²SCAN+U", "program": "dft", "energy_above_hull_meV_per_atom": 25, "magnetic_order": "ferromagnetic"}, "notes_on_the_results": {"notes": ["The anisotropy is not settled, since second variation comes out unstable, and self-consistent runs alone aren't made for an order of so low a symmetry. The finest k-mesh has 48 points, with a smearing of 0.05 eV. An unstable response may be the method's fault, or the calculated collinear order may be no minimum.", "The remaining notes are on the crystal's structure and ground state.", "The crystal's relaxation began in space group P-31c with 18 atoms in the primitive cell, and didn't keep that symmetry."]}, "run_times": {"this_calculation": ["r²SCAN single point with force-theorem magnetic anisotropy, stopped by an error, 3 runs (18 atoms, 48 k-points, spin-polarised): 64 s to 1.7 min each on 16 vCPUs (Intel Xeon), summing to 4.2 min.", "r²SCAN single point (18 atoms, 48 k-points, spin-polarised): 80 s on 4 vCPUs (Intel Xeon).", "pymatgen, Ewald sums of magnetic dipoles: 1 s on 4 vCPUs (Intel Xeon).", "Together these used 72 vCPU-minutes."]}}